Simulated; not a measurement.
{"formula": "Cd2Si2AsP3", "space_group": "C2", "property": "point defect", "of": {"defect": "As on P's site", "site": ["P", "4c", 0.2497, 0.2394, 0.2969]}, "method": {"name": "HSE06 supercell at one k-point, with the atoms held where r²SCAN left them after a search in PBEsol, and corrected for its size", "program": "VASP 6.6.1, with our DFT code for the band gap and the permittivities, and pydefect 0.10.1 for the correction", "known_error": "This sort of defect wasn't checked systematically, but donors' levels deeper than 0.1 eV were 0.3 eV from measured ones on average, and anion vacancies' 0.5 eV."}, "notes": ["VASP then ran HSE06 on one of the defect's structures and on the perfect cell, with the atoms held. Those are the states that were stable in r²SCAN or might become so, and the hybrid hasn't tested any other charge. The valence-band top is the perfect cell's highest level, moved by r²SCAN's step from its k-point to the true top, and the gap of 1.9 eV is HSE06's by our DFT code.", "An electron that might trap itself beside it wasn't sought. Only the nearest neighbours are listed, so longer bonds may be left out.", "The remaining notes are on the crystal's structure and ground state.", "The gap in r²SCAN is typically 20 to 30% too narrow, by our tests."], "structure": {"cell": {"a": 12.007, "b": 5.73, "c": 5.77, "beta": 118.15}, "sites": [["Cd", "4c", 0.1289, 0, 0.8713], ["Si", "4c", 0.1271, 0.4871, 0.3822], ["As", "2a", 0, 0.7016, 0], ["P", "2b", 0, 0.2861, 0.5], ["P", "4c", 0.2497, 0.2394, 0.2969]], "relaxed_in": "r²SCAN", "starting_structure": "a calculated one from the Open Quantum Materials Database"}, "values": {"host_band_gap_eV": 1.91, "stable_charges": [0], "transition_levels": []}, "ground_state": {"method": "r²SCAN", "program": "our DFT code", "energy_above_hull_meV_per_atom": 3, "magnetic_order": "none"}, "notes_on_the_results": {"notes": ["Charges from +2 to −2 were calculated, in a supercell of 48 atoms whose images lie 10.5 Å apart. There, at one mean-value k-point, away from Γ, VASP relaxed 16 defect structures with PBEsol, and then, with r²SCAN, the best at each charge that the defect held. A relaxation stops, often at its first step in the second functional, once it is predicted to gain under 4 meV more in the first or 8 meV in the second, and that gain is counted. One that runs out of steps may have up to 50 meV left. The size correction (after Kumagai and Oba) uses a static permittivity of 12.1 to 12.8 by axis. Of two sites it is on the one that is lowest at a charge of 0, by 0.04 eV in PBEsol. Its other charges were started only there, and on another site its levels may differ.", "The defect is neutral at every Fermi level, with no level found in the gap. No positive state was found to be stable in the gap. No negative state was found to be stable in the gap.", "Counting from the valence-band top, the study from r²SCAN's energies, in the same gap, has no level in the gap.", "At a charge of 0, it has 2 Si at 2.35 Å and 2 Cd at 2.65 Å, where P had 2 Si at 2.26 Å and 2 Cd at 2.58 Å."]}, "run_times": {"this_property": ["Our DFT code, r²SCAN single point (8 atoms, 60 k-points): 8 s on 4 vCPUs (AMD EPYC).", "Our DFT code, HSE06 single point with band energies (8 atoms, 60 k-points, bands at 5 k-points): 96 s on 16 vCPUs (AMD EPYC).", "Our DFT code, r²SCAN single point with band energies (8 atoms, 5×5×5 k-mesh, bands at 4 k-points): 11 s on 4 vCPUs (AMD EPYC).", "Our DFT code, r²SCAN DFPT Γ-point phonons, permittivity and Born charges with their ground state (8 atoms, 96 k-points, further k-points of its own for the field's response): 45 s on 16 vCPUs (AMD EPYC).", "pydefect, finite-size charge corrections, 12 runs: 2 to 3 s each on 4 vCPUs, summing to 27 s.", "Its runs, timed or not, include those on the perfect crystal, and the semilocal search for the defect's structures."]}}